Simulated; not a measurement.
{"formula": "CaY2ZrO6", "space_group": "R3", "property": "refractive index and optical absorption", "method": {"name": "r²SCAN by independent particles, moved to HSE06's gap, without excitons, local fields, phonons or spin–orbit coupling", "program": "dft", "known_error": "In our tests on 54 crystals with direct gaps over 1.2 eV, it missed the refractive index measured below the gap by 3% on average, while Abbe numbers were about a quarter too high, and absorption near the edge was often only half the measured."}, "notes": ["The onsets share the error of HSE06's gap. In our tests on 19 crystals other than halides to which it gave over 6 eV, HSE06 missed the measured gap, mostly an edge of absorption, by 0.65 eV on average, and was usually too narrow.", "Coordinates of k are in the reciprocal axes of the conventional cell.", "The remaining notes are on the crystal's structure and ground state.", "The gap in r²SCAN is typically 20 to 30% too narrow, by our tests."], "structure": {"cell": {"a": 5.707, "c": 14.949}, "sites": [["Ca", "3a", 0, 0, 0], ["Y", "3a", 0, 0, 0.2188], ["Y", "3a", 0, 0, 0.7207], ["Zr", "3a", 0, 0, 0.5086], ["O", "9b", 0.01, 0.3697, 0.7807], ["O", "9b", 0.0586, 0.6748, 0.2741]], "relaxed_in": "r²SCAN", "starting_structure": "a calculated one from the Alexandria database"}, "values": {"refractive_index_at_long_wavelengths": 1.92, "electronic_permittivity": 3.67, "refractive_index_at_589_nm": 1.95, "refractive_index_at_589_nm_by_polarisation": {"across c": 1.96, "along c": 1.92}, "birefringence_at_long_wavelengths": 0.044, "birefringence_at_589_nm": 0.047, "abbe_number": 43, "onset_of_direct_absorption_at_1_per_μm_eV": 6.36, "onset_above_band_gap_eV": 0.13, "onset_of_direct_absorption_at_10_per_μm_eV": 6.4, "direct_absorption_at_589_nm_per_μm": 0, "efficiency_of_an_ideal_solar_cell_0.5_μm_thick_by_direct_absorption_percent": 0.0}, "ground_state": {"method": "r²SCAN", "program": "dft", "energy_above_hull_meV_per_atom": 43, "magnetic_order": "none"}, "notes_on_the_results": {"notes": ["Every transition is moved up by 1.05 eV, which makes the least direct gap 6.36 eV, as in HSE06. The band gap in HSE06 is 6.23 eV, and without phonons nothing is absorbed between the two.", "The transition across r²SCAN's least direct gap, at a point near k = (0.53, −0.08, 0.44), is weak: its Kane energy 2|p|²/m is 0.24 eV, as a mean over polarisations (0.10 across c and 0.51 along c). The first transition at that point whose mean Kane energy is 1 eV or more lies 1.87 eV higher. But absorption is strong just above that gap, so the transition across the least direct gap doesn't describe the edge.", "Up to 13 eV, the mean ε₂, smoothed by 0.1 eV, has peaks of 4.3 at 7.6 eV, 5.5 at 8.3 eV, 5.3 at 10.5 eV and 5.3 at 11.4 eV."]}, "run_times": {"this_property": ["HSE06 single point with band energies (10 atoms, 50 k-points, bands at 7 k-points): 14 s on 16 vCPUs (AMD EPYC).", "r²SCAN single point with independent-particle optics (10 atoms, 5×5×5 k-mesh, 91 bands, k·p interpolation between the k-points): 27 s on 4 vCPUs (AMD EPYC).", "r²SCAN single point with independent-particle optics (10 atoms, 5×5×5 k-mesh, 1 k-point for the optics, 40 empty bands): 11 s on 4 vCPUs (AMD EPYC).", "Together these used 6.3 vCPU-minutes."]}}